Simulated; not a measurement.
{"formula": "Ag2AuIn", "space_group": "I-4m2", "property": "relaxed structure and formation energy", "method": {"name": "r²SCAN", "program": "dft", "known_error": "On alloys and other crystals with few anions or none in our tests, it missed measured formation enthalpies by 0.05 eV per atom and volumes by 1.5% on average. Its competing phases and elements may have used any of our builds. Put on one zero, their energies agreed within 0.13 meV per atom in nine of ten, but about one magnetic run in fifty ended in another state."}, "notes": ["A learned potential took the relaxation's first steps, and DFT finished it. No distortion of lower symmetry was looked for, except any that an order of spins or orbitals brings, so the crystal may be unstable against one.", "The values with spin–orbit coupling rest on a further run, with no atom moved. All the others leave it out.", "The hull is built from a list of measured and predicted phases of these elements, in the same method. Most of those were relaxed by a learned potential and then loosely by DFT, which in a few left the potential's cell as it was.", "In our tests the cohesive energies of 22 transition metals missed by 0.4 eV per atom on average, and a compound carries its elements' errors in proportion.", "The states at the Fermi level are averaged over about 0.1 eV.", "A label such as Ag1 counts that element's sites, in the structure's order.", "The formation energy is relative to fcc Ag, fcc Au and tetragonal In."], "structure": {"cell": {"a": 4.292, "c": 7.965}, "sites": [["Ag", "2a", 0, 0, 0], ["Ag", "2c", 0, 0.5, 0.25], ["Au", "2b", 0, 0, 0.5], ["In", "2d", 0, 0.5, 0.75]], "relaxed_in": "r²SCAN", "before_relaxation": {"source": "a calculated one from the Alexandria database", "space_group": "I-4m2", "cell": {"a": 4.189, "c": 8.634}, "sites": [["Ag", "2a", 0, 0, 0], ["Ag", "2c", 0, 0.5, 0.25], ["Au", "2b", 0, 0, 0.5], ["In", "2d", 0, 0.5, 0.75]]}}, "values": {"formation_energy_eV_per_atom": -0.12, "energy_above_hull_meV_per_atom": 28, "cohesive_energy_eV_per_atom": 3.01, "band_gap_eV": 0.0, "states_at_fermi_level_per_eV_per_atom": 0.27, "unenhanced_sommerfeld_coefficient_mJ_per_K2_per_mol_of_atoms": 0.64, "density_g_per_cm3": 11.94, "volume_Å3_per_atom": 18.34, "magnetic_order": "none", "formation_energy_with_spin_orbit_eV_per_atom": -0.121, "band_gap_with_spin_orbit_eV": 0.0, "states_at_fermi_level_with_spin_orbit_per_eV_per_atom": 0.27, "dimensions_of_bonding": 3, "is_polar": false, "nearest_neighbours_Å": {"Ag–Ag": 2.93, "Ag–Au": 2.93, "Ag–In": 2.93}, "neighbours": {"Ag1": "4 Ag at 2.93 Å, 4 In at 2.93 Å and 4 Au at 3.03 Å [cuboctahedron]", "Ag2": "4 Ag at 2.93 Å, 4 Au at 2.93 Å and 4 In at 3.03 Å [cuboctahedron]", "Au": "8 Ag (4 at 2.93 and 4 at 3.03 Å) and 4 In at 2.93 Å [cuboctahedron]", "In": "8 Ag (4 at 2.93 and 4 at 3.03 Å) and 4 Au at 2.93 Å [cuboctahedron]"}, "lowest_mixture_of_other_formulas": [{"formula": "Ag3Au", "space_group": "Pm-3m", "share_of_atoms": 0.4, "formation_energy_eV_per_atom": -0.059, "structure_is_from": "the Materials Project"}, {"formula": "AuIn2", "space_group": "Fm-3m", "share_of_atoms": 0.375, "formation_energy_eV_per_atom": -0.312, "structure_is_from": "the Materials Project"}, {"formula": "Ag8Au", "space_group": "I4/mmm", "share_of_atoms": 0.225, "formation_energy_eV_per_atom": -0.03, "structure_is_from": "Alexandria"}], "energy_above_that_mixture_meV_per_atom": 28}, "notes_on_the_results": {"notes": ["Another structure of this formula, one from Alexandria in space group Immm, is level with the crystal, and has nearly the same volume.", "No lower state came from starting with parallel spins."]}, "run_times": {"relaxation_and_ground_state": ["The learned potential PET-MAD, first guess at the structure, which DFT may not use (4 atoms): 13 s on 4 vCPUs (Intel Xeon).", "r²SCAN single point, 4 runs (4 atoms): from 4 s (432 k-points, light settings) to 6 s (432 k-points, spin-polarised, light settings) on 4 vCPUs (AMD EPYC), summing to 20 s.", "r²SCAN relaxation (4 atoms, 600 k-points, 6 steps): 9 s on 4 vCPUs (AMD EPYC).", "r²SCAN relaxation (4 atoms, 15×15×15 k-mesh, 7 steps): 20 s on 16 vCPUs (Intel Xeon).", "r²SCAN single point with band energies (4 atoms, 600 k-points, bands at 307 k-points): 10 s on 4 vCPUs (AMD EPYC).", "r²SCAN single point with density of states (4 atoms, 2,025 k-points): 12 s on 4 vCPUs (AMD EPYC).", "r²SCAN+SOC single point with density of states (4 atoms, 2,025 k-points): 20 s on 16 vCPUs (Intel Xeon).", "Together these used 15 vCPU-minutes."]}}